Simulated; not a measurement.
{"formula": "KNaSmTaO5", "space_group": "P4/nmm", "property": "point defect", "of": {"defect": "O vacancy", "site": ["O", "8j", 0.0187, 0.0187, 0.6693]}, "method": {"name": "r²SCAN supercell at one k-point, searched from several starting structures in PBEsol, corrected for its size, and set against HSE06's band edges", "program": "VASP 6.6.1, with our DFT code for the band edges and the permittivity, and pydefect 0.10.1 for the correction", "known_error": "Seven anion vacancies' levels were 0.6 eV from measured ones on average; formation energies were 0.5 eV off for Schottky and Frenkel pairs, nearly all in halides, and a like calculation of neutral oxygen vacancies was 0.8 eV off."}, "notes": ["Charges from +2 to 0 were calculated, in a supercell of 72 atoms whose images lie 11.4 Å apart. There, at one mean-value k-point, away from Γ, VASP relaxed nine defect structures with PBEsol, and then, with r²SCAN, the best at each charge that the defect held. A relaxation stops, often at its first step in the second functional, once it is predicted to gain under 4 meV more in the first or 8 meV in the second, and that gain is counted. One that runs out of steps may have up to 50 meV left. The size correction (after Kumagai and Oba) uses a static permittivity of 12.2 to 12.8 by axis. Of two sites it is on the one that is lowest at a charge of +2, by 4.91 eV in PBEsol. Its other charges were started only there, and on another site its levels may differ.", "The remaining notes are on the crystal's structure and ground state.", "Sm is calculated as trivalent, with its 4f electrons held in the core, so their moment and levels are left out. Its PAW file is pslibrary's, regenerated with an added f projector that was set by agreement with VASP.", "Sm's empty 4f level may really lie below the conduction band, and narrow the gap.", "The gap in r²SCAN is usually too narrow, unless a real 4f level lies inside it.", "The ground state's values with spin–orbit coupling are our DFT code's without it, plus the changes that VASP finds in r²SCAN, since our DFT code can't add it with our PAW files that hold 4f electrons in the core."], "caution": "Some of these results are doubtful; see the notes after them.", "values": {"host_band_gap_eV": 5.08, "stable_charges": [2, 1, 0], "further_charges_may_be_stable": true, "transition_levels": [{"charges": "+2/+1", "above_valence_band_eV": 3.78, "below_conduction_band_eV": 1.3}, {"charges": "+1/0", "above_valence_band_eV": 3.83, "below_conduction_band_eV": 1.25}], "formation_energy_with_fermi_level_at_valence_band_top_eV": {"+2": -6.25, "+1": -2.47, "0": 1.35}, "formation_energy_with_fermi_level_in_mid_gap_eV": -1.17, "growth_for_these_energies": {"favours_the_defect": "most", "chemical_potentials_from_elements_at_0_K_eV": {"O": -4.96}, "in_equilibrium_with": ["elemental K", "elemental Ta", "solid Na₃TaO₄ (structure by analogy)", "solid K₂Na₂Sm₄Ta₂O₁₃ from the Materials Project"]}, "opposite_growth": {"chemical_potentials_from_elements_at_0_K_eV": {"O": -1.1}, "in_equilibrium_with": ["O₂ gas at 1000 K and 1 bar"], "adds_to_formation_energy_eV": 3.86}, "unpaired_electrons": {"+2": 0, "+1": 1, "0": 0}, "capture_of_a_carrier": {"charge_before": 1, "captures": "hole", "zero_phonon_line_eV": 3.78, "relaxation_energy_eV": 1.94, "mean_phonon_energy_meV": 41, "huang_rhys_factor": 47.0, "classical_barrier_to_nonradiative_capture_eV": 0.44, "emission_peak_if_radiative_eV": 1.84, "emission_width_at_300_K_eV": 0.82}}, "structure": {"origin_choice": 2, "cell": {"a": 5.691, "c": 8.226}, "sites": [["K", "2a", 0.75, 0.25, 0], ["Na", "2c", 0.25, 0.25, 0.2411], ["Sm", "2b", 0.75, 0.25, 0.5], ["Ta", "2c", 0.25, 0.25, 0.7407], ["O", "2c", 0.25, 0.25, 0.9649], ["O", "8j", 0.0187, 0.0187, 0.6693]], "relaxed_in": "r²SCAN", "starting_structure": "a calculated one from the Materials Project"}, "ground_state": {"method": "r²SCAN", "program": "our DFT code", "energy_above_hull_meV_per_atom": 0, "magnetic_order_without_4f_moments": "none"}, "notes_on_the_results": {"notes": ["Aligned by the mean electrostatic potential, HSE06's valence-band top lies 0.71 eV below r²SCAN's, and its conduction-band bottom 0.31 eV above r²SCAN's, whose gap is 4.05 eV with the supercell's settings. These values leave out spin–orbit coupling, which hardly changes the ground state's gap. The 4f electrons of Sm are held in the core, so any band edge, level or trapping that they would bring is left out. Unless it is said below, a deep level stays put while those edges move, so its depth changes by that edge's shift.", "At a charge of +2, one O atom nearby moves 1.0 Å, to lie between two empty sites, and then has 1 Ta at 1.86 Å and 1 Sm at 2.36 Å, while one other O atom moves 1.0 Å towards the site. At a charge of +1, with one unpaired electron and 46% of the atoms' spin on one Ta, its nearest Ta (at first 1.95 Å away) moves about 0.1 Å outwards, and its nearest Na (at first 2.29 Å away) moves about 0.05 Å outwards. At a charge of 0, its nearest Ta (at first 1.95 Å away) moves about 0.05 Å outwards, and its nearest Na (at first 2.29 Å away) moves by under 0.05 Å on average.", "At a charge of +1 the defect can capture a hole from the valence-band top, which frees 3.78 eV. The atoms then move, by 8.3 amu^½ Å in mass-weighted distance, and give 1.94 eV to phonons, so the emission peaks at 1.84 eV. Of that relaxation, 0.54 eV is the correction for the cell's size, mostly for the ions' polarisation beyond it. The motion and its forces are only those within the cell. By the forces that set off that motion, the phonons' mean energy is 41 meV, and so the Huang–Rhys factor is 47. That makes the band 0.67 eV wide at half its height in the cold, and 0.82 eV at 300 K. The two states' parabolas cross 0.44 eV up, which is the classical barrier to capture without light. Any error in HSE06's gap passes into these energies. Stiff modes rule the phonons' mean energy, so the Huang–Rhys factor is a lower bound. The hole is taken from its band's edge, though by this method it first traps itself in this crystal, by 0.81 eV, which would lower the zero-phonon line by as much. In our tests in GaN, this method's emission peaks were 0.15 to 0.9 eV too low.", "No run was made at a negative charge, since the search stops where PBEsol shows no level of the defect's own for more electrons, so such a state isn't ruled out.", "O₂ is taken as no richer than at 1000 K and 1 bar, and all else is at 0 K. With the Fermi level less than 3.12 eV above the valence-band top its energy is below zero, so it would form until it had pushed the Fermi level back.", "The charge +1 is stable by only 0.02 eV, which is within this method's error, so it may not be stable at all. Only the nearest neighbours are listed, so longer bonds may be left out. In such a compound of Ta, HSE06's gap may be too wide as well as too narrow, and the levels' depths err with it. The edges' error also passes into the formation energies of charged states, and of those with a shallow or localised carrier."]}, "run_times": {"this_property": ["Our DFT code, r²SCAN single point (18 atoms, 36 k-points): 11 s on 4 vCPUs (Intel Xeon).", "Our DFT code, HSE06 single point (18 atoms, 32 k-points): 41 s on 16 vCPUs (Intel Xeon).", "Our DFT code, r²SCAN single point with band energies (18 atoms, 64 k-points, bands at 4 k-points): 17 s on 4 vCPUs (Intel Xeon).", "Our DFT code, r²SCAN DFPT Γ-point phonons, permittivity and Born charges with their ground state (18 atoms, 36 k-points): 3.5 min on 16 vCPUs (AMD EPYC).", "pydefect, finite-size charge corrections, 9 runs: 2 to 4 s each on 4 vCPUs, summing to 26 s.", "Its runs, timed or not, include those on the perfect crystal, and any on an element, but not those behind its hull of competing phases."]}}